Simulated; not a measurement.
{"material": "AlN with Ca on 8.33% of the cation sites and Si on 8.33% of the cation sites, as a (0001) film at -3% biaxial strain", "series": ["AlN with 4 X on cation sites and 4 Si on cation sites, in a cell of 48 formula units, as a film at -3% strain: the element X changes", "AlN with 4 Ca on cation sites and 4 X on cation sites, in a cell of 48 formula units, as a film at -3% strain: the element X changes", "AlN with 4 Ca on cation sites and 4 Si on cation sites, in a cell of 48 formula units, as a film: the strain changes", "AlN with n Ca on cation sites and n Si on cation sites, in a cell of 48 formula units, as a film at -3% strain: the number n changes"], "method": "Plane-wave PAW DFT in our DFT code, with static nuclei, in a neutral periodic cell of 48 formula units, Al40Ca4Si4N48. Structures were searched with the learned potential PET-MAD, which also proposed the steps, and relaxed on r²SCAN+rVV10's forces at the k-point (¼, ¼, ¼). Values in r²SCAN, PBEsol and LDA are each relaxed again in that functional, on its own lattice, and HSE06's are single points on the r²SCAN+rVV10 structures. Energies, gaps and charges are taken on four k-points that include Γ, after a search for lower electronic states, which also tries spin in the main method, and in the others if the gap is narrow. A gap is between the last filled and the first empty level there, a defect's included. The smooth cutoff is centred at 570 eV, or 510 eV in HSE06. The film is a bulk cell with no surfaces, whose plane is held at this strain from the same composition's stress-free wurtzite phase (positive is tensile). Its height is free. The cations are in one fixed quasi-random arrangement. Coordinations are Hoppe's effective ones, with their weighted bond lengths. The dopants' and vacancies' sites aren't searched again in the reversed state, so it can differ in energy. Uniform reversal is a climbing elastic band on which the columns of atoms along c are held in step. The atoms are otherwise free. A barrier is its top over the starting state. That top wasn't tested for a second unstable direction, so a lower way may lie beside it. The polarisation is half the charge that a reversal moves along c, by Berry phases. Those phases, and the images' and the reversed state's energies, are at (¼, ¼, ¼). The steepest slope is the field along c at which the band's own path would run downhill throughout. Nothing is relaxed in a field, so it only estimates the intrinsic coercive field. Real films switch by nuclei and moving walls, at lower fields. The free path holds no atoms, and its barrier depends on the cell's size. It was searched with PET-MAD, on which its way between the saddles rests. The other methods have only the saddle that is highest in the main one.", "known_errors": ["The checks against measurements give mean differences, for r²SCAN+rVV10 unless another method is named. Our marks were set beforehand. A value's is in brackets, and changes between compositions or stresses have to be within 50% of their size, with 80% going the right way.", "The polarisation, against the remanent one of AlScN, AlBN, AlYN, AlGdN, GaScN and ZnMgO films: 7% off on 15 values (mark 10%); the changes are 37% off; 6 of 6 go the right way. This met our marks.", "The steepest slope of a uniform reversal's energy against its polarisation, in stress-free cells, against alloy films' coercive fields: 4.0 times as large on 9 values (mark 50%). This missed our marks. In clamped AlScN it's 6 times. Films switch by nuclei and moving walls.", "That slope's relative changes, against those of coercive fields: the changes are 39% off; 12 of 14 go the right way. This met our marks.", "Barriers have no measured values. Other dopants weren't checked, nor the effects of vacancies.", "VASP's r²SCAN+rVV10 differs by 1% on 6 barriers (of 228 meV per formula unit on average).", "In undoped crystals, on 24 barriers (of 409 meV per formula unit on average), the differences from the RPA are 3% for r²SCAN+rVV10, 4% for r²SCAN, 8% for PBEsol, 4% for LDA and 2% for HSE06.", "The free path is searched twice, the second time harder, and the lower sound one is kept. ", "Our DFT code warns that the Berry phases' mesh is coarse, but 2×2×4 k-points changed 7 polarisations by 0.2% at most.", "Another quasi-random arrangement of the dopants changed 12 uniform barriers by 4% on average, and 19 meV per formula unit at most."], "doubts": ["Some of these results are doubtful; see the notes after them."], "starting_state": {"r²SCAN+rVV10": {"a_A": 3.047, "c_A": 5.13, "c_over_a": 1.684, "mean_u": 0.373, "least_and_most_buckling_of_a_column_A": [0.45, 0.78], "volume_per_cation_site_A3": 20.62, "by_element": {"Al": {"coordination": 3.9, "bond_A": 1.865, "bader_charge_e": 2.5}, "Ca": {"coordination": 4.0, "bond_A": 2.193, "bader_charge_e": 1.4}, "Si": {"coordination": 3.9, "bond_A": 1.766, "bader_charge_e": 3.15}, "N": {"coordination": 3.7, "bond_A": 1.857, "bader_charge_e": -2.46}}, "mean_stress_in_the_plane_GPa": -13.9}, "gap_eV": {"r²SCAN+rVV10": 3.79, "HSE06": 4.59}}, "uniform_reversal": {"by the layered hexagonal structure": {"motion": "Each buckled layer flattens, and buckles the other way.", "barrier_meV_per_formula_unit": {"r²SCAN+rVV10": 688.1, "HSE06": 686.3}, "polarisation_uC_per_cm2": {"r²SCAN+rVV10": 147.2, "r²SCAN": 146.7, "PBEsol": 146.4, "LDA": 149.0}, "reversed_state's_energy_meV_per_formula_unit": {"r²SCAN+rVV10": 0.9, "r²SCAN": 1.0, "PBEsol": 0.8, "LDA": 0.7}, "no_field": "In r²SCAN+rVV10, r²SCAN, PBEsol and LDA the band takes another way, or is too irregular for one.", "r²SCAN+rVV10": {"anions'_mean_travel_against_the_cations_A": 1.303, "effective_charge_of_an_anion_over_that_travel_e": -2.91, "images": {"charge_switched_uC_per_cm2": [0.0, 0.3, 5.1, 23.4, 57.0, 105.4, 166.4, 204.2, 243.6, 272.4, 288.8, 293.7, 294.4], "energy_meV_per_formula_unit": [0.0, 10.8, 61.1, 211.8, 457.8, 644.7, 688.2, 642.7, 457.4, 229.1, 77.3, 15.6, 0.9], "largest_force_left_eV_per_A": 0.05}}, "top": {"r²SCAN+rVV10": {"a_A": 3.047, "c_A": 5.125, "c_over_a": 1.682, "mean_u": 0.5202, "least_and_most_buckling_of_a_column_A": [-0.12, -0.06], "volume_per_cation_site_A3": 20.6, "by_element": {"Al": {"coordination": 3.4, "bond_A": 1.809, "bader_charge_e": 2.5}, "Ca": {"coordination": 4.3, "bond_A": 2.2, "bader_charge_e": 1.39}, "Si": {"coordination": 3.1, "bond_A": 1.68, "bader_charge_e": 3.07}, "N": {"coordination": 3.2, "bond_A": 1.802, "bader_charge_e": -2.45}}, "mean_stress_in_the_plane_GPa": -28.9}, "gap_eV": {"r²SCAN+rVV10": 2.76, "HSE06": 3.58}}}}, "lowest_free_path_found": {"search": "PET-MAD relaxed 10 paths, towards 1 reversed state. The one that was kept, by its r²SCAN+rVV10 top, began as the route by the layered hexagonal structure, taken by single columns. It has 21 high summits in PET-MAD, of which r²SCAN+rVV10 refined 1.", "barrier_meV_per_formula_unit": {"r²SCAN+rVV10": 88.9, "r²SCAN": 84.0, "PBEsol": 87.0, "LDA": 91.5, "HSE06": 84.4}, "r²SCAN+rVV10": {"barrier_eV_per_cell": 4.27, "barrier_over_the_lowest_uniform_one": 0.13, "columns_at_the_top": {"under a fifth of the way": 10, "on their way": 1, "over four fifths of the way": 13}}, "top": {"r²SCAN+rVV10": {"a_A": 3.047, "c_A": 5.259, "c_over_a": 1.726, "mean_u": 0.5181, "least_and_most_buckling_of_a_column_A": [-0.83, 0.78], "volume_per_cation_site_A3": 21.13, "by_element": {"Al": {"coordination": 3.8, "bond_A": 1.859, "bader_charge_e": 2.5}, "Ca": {"coordination": 3.9, "bond_A": 2.188, "bader_charge_e": 1.4}, "Si": {"coordination": 3.9, "bond_A": 1.759, "bader_charge_e": 3.16}, "N": {"coordination": 3.6, "bond_A": 1.851, "bader_charge_e": -2.46}}, "mean_stress_in_the_plane_GPa": -13.8}, "gap_eV": {"r²SCAN+rVV10": 3.52, "HSE06": 4.32}}}, "changes": {"from": "AlN with Ca on 8.33% of the cation sites and Si on 8.33% of the cation sites, as a (0001) film at 0% biaxial strain", "the barrier to uniform reversal by the layered hexagonal structure, in meV per formula unit": {"r²SCAN+rVV10": 221.0, "HSE06": 222.5, "methods_agree_on_the_sign": "yes among these, but there is no value in r²SCAN, PBEsol and LDA"}, "the barrier on the lowest free path found, in meV per formula unit": {"r²SCAN+rVV10": 8.5, "r²SCAN": 6.7, "PBEsol": 10.4, "LDA": 11.9, "HSE06": 7.5, "methods_agree_on_the_sign": "yes"}, "the polarisation that reverses by the layered hexagonal structure, in μC/cm²": {"r²SCAN+rVV10": 14.4, "r²SCAN": 14.2, "PBEsol": 14.7, "LDA": 15.2, "methods_agree_on_the_sign": "yes"}}, "r²SCAN+rVV10_structure_at_the_top_by_the_layered_hexagonal_structure": {"cell_A": [[9.14, 0.0, 0.0], [0.0, 10.553, 0.0], [0.0, 0.0, 10.25]], "fractional_positions": {"Al": "0.0024 0.9961 0.0169; 0.1576 0.2472 0.9948; 0.9942 0.1797 0.2113; 0.1671 0.4395 0.1641; 0.9978 0.0097 0.4299; 0.1756 0.2711 0.4169; 0.9901 0.1540 0.7096; 0.1643 0.3887 0.7197; 0.0023 0.5046 0.9141; 0.1608 0.7491 0.9390; 0.0102 0.6672 0.2572; 0.1717 0.9166 0.2375; 0.0011 0.4971 0.4891; 0.1735 0.7524 0.4878; 0.9952 0.6623 0.6765; 0.1594 0.9137 0.7154; 0.3232 0.9747 0.0003; 0.4985 0.2643 0.9958; 0.3330 0.1713 0.1751; 0.5020 0.4414 0.2191; 0.5007 0.2584 0.3955; 0.3159 0.1363 0.7839; 0.3350 0.4877 0.9016; 0.4965 0.7370 0.9540; 0.4994 0.9225 0.2420; 0.4972 0.7612 0.4647; 0.5064 0.9510 0.7231; 0.8399 0.2601 0.9432; 0.6764 0.1764 0.1644; 0.6689 0.0162 0.4721; 0.8303 0.2520 0.4713; 0.6725 0.1450 0.7674; 0.8259 0.4176 0.7038; 0.6565 0.5088 0.9008; 0.8362 0.7271 0.9914; 0.8271 0.9163 0.1909; 0.6635 0.5032 0.4995; 0.8407 0.7738 0.4616; 0.6707 0.6855 0.6635; 0.8504 0.8969 0.7738", "Ca": "0.3387 0.0361 0.5076; 0.4995 0.3324 0.6478; 0.3555 0.6640 0.7110; 0.6383 0.9785 0.9846", "Si": "0.3442 0.6791 0.1951; 0.3328 0.4996 0.4809; 0.8356 0.4316 0.1996; 0.6725 0.6671 0.2694", "N": "0.9951 0.0055 0.2240; 0.1694 0.2675 0.1975; 0.0060 0.1824 0.4370; 0.1712 0.4392 0.4384; 0.9999 0.9954 0.7432; 0.1604 0.2244 0.7345; 0.9887 0.1658 0.0038; 0.1637 0.4137 0.9603; 0.9926 0.5023 0.2181; 0.1868 0.7435 0.2467; 0.9977 0.6672 0.4712; 0.1558 0.9154 0.4524; 0.0074 0.4922 0.7052; 0.1496 0.7520 0.7010; 0.0087 0.6556 0.9826; 0.1559 0.8988 0.0225; 0.3295 0.0154 0.2263; 0.5027 0.2652 0.2019; 0.3416 0.2346 0.4909; 0.4979 0.4385 0.4249; 0.3212 0.9634 0.7973; 0.4893 0.1398 0.7127; 0.3347 0.1597 0.9908; 0.5010 0.4230 0.9592; 0.3345 0.5224 0.1935; 0.5028 0.7303 0.2712; 0.3378 0.6563 0.4872; 0.5162 0.9247 0.4290; 0.3320 0.4623 0.7119; 0.5245 0.7918 0.6705; 0.3272 0.6567 0.9376; 0.4598 0.8658 0.0590; 0.6687 0.0135 0.2051; 0.8283 0.2767 0.2092; 0.6547 0.1855 0.4754; 0.8314 0.4171 0.5004; 0.6908 0.9819 0.7632; 0.8254 0.2456 0.7258; 0.6685 0.1859 0.9766; 0.8300 0.4272 0.9248; 0.6837 0.5132 0.2254; 0.8302 0.7505 0.2478; 0.6783 0.6715 0.4667; 0.8364 0.9374 0.4843; 0.6553 0.5126 0.6963; 0.8371 0.7375 0.7251; 0.6609 0.6580 0.9880; 0.8492 0.8941 0.0019"}}, "notes_on_the_results": {"doubts": ["In r²SCAN the band by the layered hexagonal structure settled on another way than in r²SCAN+rVV10, so its top (651.5 meV per formula unit) isn't counted as this route's barrier.", "In PBEsol the band by the layered hexagonal structure settled on another way than in r²SCAN+rVV10, so its top (636.9 meV per formula unit) isn't counted as this route's barrier.", "In LDA the band by the layered hexagonal structure settled on another way than in r²SCAN+rVV10, so its top (655.7 meV per formula unit) isn't counted as this route's barrier."]}, "run_times": ["one route's r²SCAN+rVV10 relaxations and elastic bands in our DFT code, with starts and steps from PET-MAD (96 atoms): 3,081 s on 8 vCPUs (Intel Xeon).", "a search for paths with PET-MAD, and its r²SCAN+rVV10 saddles in our DFT code, 2 runs (96 atoms): 1,775 to 4,730 s each on 16 vCPUs (AMD EPYC).", "r²SCAN+rVV10 single points in our DFT code, with a search for lower electronic states and Bader charges (96 atoms): 274 s on 8 vCPUs (AMD EPYC).", "the phases, bands and saddle relaxed again in r²SCAN, in our DFT code, with steps from PET-MAD (96 atoms): 5,189 s on 8 vCPUs (AMD EPYC).", "r²SCAN single points in our DFT code, with a search for lower electronic states (96 atoms): 55 s on 8 vCPUs (AMD EPYC 9755).", "the phases, bands and saddle relaxed again in PBEsol, in our DFT code, with steps from PET-MAD (96 atoms): 2,107 s on 8 vCPUs (AMD EPYC).", "PBEsol single points in our DFT code, with a search for lower electronic states (96 atoms): 143 s on 8 vCPUs (Intel Xeon).", "the phases, bands and saddle relaxed again in LDA, in our DFT code, with steps from PET-MAD (96 atoms): 2,849 s on 8 vCPUs (AMD EPYC).", "LDA single points in our DFT code, with a search for lower electronic states (96 atoms): 70 s on 8 vCPUs (AMD EPYC).", "HSE06 single points in our DFT code, with a search for lower electronic states (96 atoms): 23 s on one H100.", "r²SCAN+rVV10 single points in our DFT code, with a search for lower electronic states and Berry phases (96 atoms): 164 s on 8 vCPUs (AMD EPYC).", "r²SCAN single points in our DFT code, with a search for lower electronic states and Berry phases (96 atoms): 261 s on 8 vCPUs (AMD EPYC 9755).", "PBEsol single points in our DFT code, with a search for lower electronic states and Berry phases (96 atoms): 212 s on 8 vCPUs (Intel Xeon).", "LDA single points in our DFT code, with a search for lower electronic states and Berry phases (96 atoms): 78 s on 8 vCPUs (AMD EPYC)."]}